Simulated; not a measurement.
{"formula": "CaLaCoO4", "space_group": "I4mm", "property": "refractive index and optical absorption", "method": {"name": "r²SCAN+U by independent particles, moved to HSE06's gap, without excitons, local fields, phonons or spin–orbit coupling", "program": "dft"}, "notes": ["r²SCAN+U misplaces the f levels of La, so the transitions from or to them are unreliable.", "The onsets share the error of HSE06's gap. In our tests on eight compounds of Cr, Fe, Co or Ni without moments, HSE06's gap was always wider than the measured one, by 0.5 to 2.3 eV, about as much as it lay above plain r²SCAN's.", "Coordinates of k are in the reciprocal axes of the conventional cell.", "The remaining notes are on the crystal's structure and ground state.", "In a compound of low-spin Fe, Co or Ni without moments, the gap in r²SCAN+U can be too wide as well as too narrow."], "caution": "Some of these results are doubtful; see the notes after them.", "values": {"refractive_index_at_long_wavelengths": 2.2, "electronic_permittivity": 4.85, "refractive_index_at_589_nm": 2.3, "refractive_index_at_589_nm_by_polarisation": {"across c": 2.28, "along c": 2.34}, "birefringence_at_long_wavelengths": 0.075, "birefringence_at_589_nm": 0.063, "abbe_number": 14, "onset_of_direct_absorption_at_1_per_μm_eV": 3.17, "onset_above_band_gap_eV": 0.4, "onset_of_direct_absorption_at_10_per_μm_eV": 3.47, "direct_absorption_at_589_nm_per_μm": 0, "efficiency_of_an_ideal_solar_cell_0.5_μm_thick_by_direct_absorption_percent": 2.7}, "structure": {"cell": {"a": 3.758, "c": 12.005}, "sites": [["Ca", "2a", 0, 0, 0], ["La", "2a", 0, 0, 0.2791], ["Co", "2a", 0, 0, 0.6307], ["O", "2a", 0, 0, 0.4728], ["O", "2a", 0, 0, 0.8031], ["O", "4b", 0, 0.5, 0.1372]], "relaxed_in": "r²SCAN+U (U = 2.3 eV on Co)", "starting_structure": "a calculated one from the Alexandria database"}, "ground_state": {"method": "r²SCAN+U", "program": "dft", "energy_above_hull_meV_per_atom": 27, "magnetic_order": "none"}, "notes_on_the_results": {"notes": ["The shift to HSE06's gap, of 1.19 eV, is probably set by d or f levels. It would then be false for the other transitions, and this spectrum far from the real one.", "Every transition is moved up by 1.19 eV, which makes the least direct gap 3.09 eV, as in HSE06. The band gap in HSE06 is 2.76 eV, and without phonons nothing is absorbed between the two.", "The transition across r²SCAN+U's least direct gap, at the zone-boundary point k = (0, 0, 1), is weak: its Kane energy 2|p|²/m is 0.30 eV, as a mean over polarisations (0.44 across c and 0.00 along c). That is summed over the 2 transitions within about 0.03 eV of the lowest. The first transition at that point whose mean Kane energy is 1 eV or more lies 0.30 eV higher.", "Some polarisation reaches 1 per μm at 3.13 eV, and at 3.37 eV all of them do, a spread of 0.24 eV. By axis, it is first reached at 3.13 eV across c and 3.37 eV along c.", "Up to 10 eV, the mean ε₂, smoothed by 0.1 eV, has peaks of 3.6 at 3.7 eV, 2.8 at 4.6 eV, 7.1 at 7.0 eV and 5.7 at 9.5 eV.", "Sunlight (AM1.5G) offers 3.4 mA/cm² above the band gap of 2.76 eV, of which a film 500 nm thick on a mirror, with no reflection at its front, absorbs 1.2 by direct transitions. With only the radiative loss of a perfect absorber with that gap, a film's efficiency would be 2.7%. With so indirect a gap a real film also absorbs with a phonon's help, as silicon does, and could be far more efficient.", "If this gap lies between the filled and the empty d levels of Co, HSE06 may overstate it, since in pyrite it sets such levels over 1 eV farther apart than GW does (Zhang and Jiang, 2021, Front. Chem. 9, 747972). The onsets would then be too high, and the index too low."], "on_the_method": {"known_error": "In our test on pyrite, in which so large a shift was set by d levels, this method put the edge of absorption over 1 eV too high."}}, "run_times": {"this_property": ["HSE06 single point with band energies (7 atoms, 243 k-points, bands at 8 k-points): 17 s on 16 vCPUs (AMD EPYC).", "r²SCAN+U single point with independent-particle optics (7 atoms, 512 k-points, 73 bands, k·p interpolation between the k-points): 43 s on 4 vCPUs (AMD EPYC).", "r²SCAN+U single point with independent-particle optics (7 atoms, 512 k-points, 1 k-point for the optics, 33 empty bands): 25 s on 4 vCPUs (AMD EPYC).", "Together these used 9.1 vCPU-minutes."]}}